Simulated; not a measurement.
{"formula": "EuBi2", "space_group": "Cmcm", "property": "orbital make-up of the electronic states", "method": {"name": "r²SCAN+rVV10, with Löwdin's projections of the states", "program": "our DFT code", "known_error": "In our tests on 61 crystals, our DFT code and VASP agreed within 0.05 eV on a centre and 1 point on a share nine times in ten, but another choice of orbitals often changes a share by 10 to 60% of itself, and typically moves a centre by 0.1 eV, or by 0.3 for an early metal's d and 0.7 for a metal's p."}, "notes": ["Our DFT code projects the states on free atoms' orbitals, made orthogonal by Löwdin's method, and our own script averages over energy, so counts and shares are approximate.", "A shell's centre is the mean energy of the middle 80% of its filled states, over all its element's atoms, and its marks are the means around their 10% and 90% points. Its count includes its share of the bonds, so a formally empty shell has one too.", "Energies are from the Fermi level, and states are counted down to −12 eV, or −17 for Eu 5d, Bi 6s and Bi 6p. A shell may have gaps between its marks, so its centre is a mean and needn't be a level. Weight in a distant band can pull a mark far out, and the centre too.", "Densities of states are of both spins, and are converged to about 5%, except beside narrow peaks and in dips. Those at the Fermi level are averaged over about 0.1 eV, so beside a steep edge they take in its tail.", "The rest of the states lies in shells that aren't named, such as most elements' outer s, or in no orbital, as between the atoms. Most metals' empty p shells aren't projected on, so their neighbours' counts and shares take in part of that weight.", "The d shell of Eu is wide enough to take in part of the neighbours' states, so its weight in the filled states and at the Fermi level can be too high.", "These states are calculated without spin–orbit coupling, which would split Bi 6p and Eu 4f.", "The remaining notes are on the crystal's structure and ground state.", "r²SCAN can make the volume of a compound of divalent Eu 5% too small."], "caution": "The crystal's structure or ground state is in some doubt; see the notes after the results.", "structure": {"cell": {"a": 4.764, "b": 17.229, "c": 4.556}, "sites": [["Eu", "4c", 0, 0.1009, 0.25], ["Bi", "4c", 0, 0.436, 0.25], ["Bi", "4c", 0, 0.7459, 0.25]], "relaxed_in": "r²SCAN+rVV10", "starting_structure": "a calculated one from the Materials Project"}, "values": {"filled_shells": {"Eu 5d": {"electrons_per_atom": 1.7, "centre_eV": null, "lower_mark_eV": null, "upper_mark_eV": -0.6}, "Eu 4f": {"electrons_per_atom": 6.8, "centre_eV": -0.42, "lower_mark_eV": -0.6, "upper_mark_eV": -0.3}, "Bi 6s": {"electrons_per_atom": 1.7, "centre_eV": -10.87, "lower_mark_eV": -12.2, "upper_mark_eV": -7.3}, "Bi 6p": {"electrons_per_atom": 3.2, "centre_eV": -2.54, "lower_mark_eV": -5.0, "upper_mark_eV": -0.8}}, "states_at_the_fermi_level_per_eV_per_atom": 0.48, "mean_states_per_eV_per_atom_in_ranges_from_the_fermi_level": {"−1.5 to 0 eV": 2.0, "−0.3 to 0 eV": 1.02, "0 to 0.3 eV": 0.41, "0 to 1.5 eV": 0.5}, "shares_at_the_fermi_level_percent": {"Bi 6p": 42, "Eu 4f": 36, "Eu 5d": 16, "Bi 6s": 3, "the rest": 2}, "states_at_the_fermi_level_per_eV_per_atom_of_its_element": {"Eu 5d": 0.23, "Eu 4f": 0.52, "Bi 6s": 0.022, "Bi 6p": 0.3}}, "ground_state": {"method": "r²SCAN+rVV10", "program": "our DFT code", "energy_above_hull_meV_per_atom": 0, "magnetic_order": "antiferromagnetic"}, "notes_on_the_results": {"notes": ["Part of Eu 5d lies far down, among the s bands, which pull its lower mark down to −11.1 eV, and can pull its centre too, which comes out at −3.27 eV, so neither is given as a value.", "Within 1.5 eV of the Fermi level the density of states, per eV and atom and averaged over about 0.1 eV, is highest (8.56) at −0.45 eV. It stays above half of that from −0.53 to −0.28 eV. Within 1.5 eV of the Fermi level it is lowest (0.38) at +0.25 eV.", "The remaining notes are on the crystal's structure and ground state.", "r²SCAN puts europium's filled 4f states too high, which often closes a gap. In that functional the crystal's electrons nearly fill whole bands, so the real one may well be a semiconductor.", "r²SCAN+rVV10 can choose the wrong magnetic order in a metal."]}, "run_times": {"this_property": ["Our DFT code, r²SCAN+rVV10 single point with density of states (12 atoms, 128 k-points, 840-point k-mesh for the density of states, spin-polarised): 1.7 min on 16 vCPUs (AMD EPYC)."]}}